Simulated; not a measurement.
{"formula": "Ag3IrCl6F2", "space_group": "C2/m", "property": "Bader charges", "method": {"name": "r²SCAN, with Bader's analysis of the density", "program": "our DFT code", "known_error": "In our tests on over 100 crystals, our DFT code's and VASP's mean charges of an element differed by 0.01 e in the median, and by about 0.3 e at most, in perchlorates, where our DFT code's match a calculation with all the electrons."}, "notes": ["A Bader charge is not an oxidation state: in a salt it's usually smaller, and in an alloy it also counts how the atoms share the space.", "Our own script averages the atoms' charges, and gives any maximum of the density on a bond between two like atoms of a non-metal or metalloid to those atoms.", "Electrons between the atoms, as in an electride, count as an atom's unless the density has a maximum there.", "The values leave out spin–orbit coupling.", "The remaining notes are on the crystal's structure and ground state.", "Without a U, r²SCAN can turn an insulating oxide or halide with moments into a metal.", "The magnetic orders were compared without spin–orbit coupling, which is strong on Ir, and can change which is lowest.", "r²SCAN can give a metal moments that are too large, or that the real one lacks, and can choose the wrong order."], "values": {"mean_charges_e": {"Ag": 0.86, "Ir": 1.21, "Cl": -0.41, "F": -0.67}, "mean_basin_volumes_Å3": {"Ag": 18.6, "Ir": 14.0, "Cl": 25.3, "F": 14.6}}, "structure": {"cell": {"a": 13.537, "b": 6.846, "c": 5.809, "beta": 110.06}, "sites": [["Ag", "2a", 0, 0, 0], ["Ag", "4f", 0.25, 0.25, 0.5], ["Ir", "2d", 0, 0.5, 0.5], ["Cl", "4i", 0.3941, 0, 0.7389], ["Cl", "8j", 0.1038, 0.2569, 0.7493], ["F", "4i", 0.1571, 0, 0.2878]], "relaxed_in": "r²SCAN", "starting_structure": "a calculated one from the Alexandria database"}, "ground_state": {"method": "r²SCAN", "program": "our DFT code", "energy_above_hull_meV_per_atom": 57, "magnetic_order": "ferromagnetic"}, "notes_on_the_results": {"notes": ["The remaining notes are on the crystal's structure and ground state.", "Spin–orbit coupling takes the ground state's largest spin moment from 0.40 to 0.27 μB."]}, "run_times": {"this_property": ["Our DFT code, r²SCAN single point with Bader charges (12 atoms, 480 k-points, spin-polarised): 91 s on 16 vCPUs (Intel Xeon)."]}}